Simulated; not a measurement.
{"formula": "Hf2Ni2Cu", "space_group": "Immm", "property": "optical response and colour of a metal", "method": {"name": "r²SCAN", "program": "dft", "known_error": "In our tests on 21 metals, its reflectance near 633 nm missed the measured one by 4 percentage points in the median, but by 19 to 28 in copper, TiN and AuAl₂, and in an earlier test by 38 in VN."}, "notes": ["The spectrum is that of independent particles, without local fields or spin–orbit coupling. The free electrons' damping isn't calculated, but taken as 0.1 eV. The transitions between bands are smeared by 0.1 eV, and their lifetimes, which would smooth peaks and dips, are left out.", "A reflectance is a flat surface's at normal incidence, and the colour is that of its mirror reflection in daylight. They and ε are means over polarisations. The film is free-standing and has that mean ε, and the sunlight is AM1.5G. The sphere is far smaller than the wavelength, and a value for a range is a mean over photon energy.", "r²SCAN puts the filled d bands of Cu too high, so any transitions from them begin too low, in a true metal by some tenths of an eV.", "The lowest plasmon is taken as the first energy at which ε₁ rises through zero with an ε₂ under 2, or under 5 if that zero is sharp. The strongest peak of energy loss can lie far higher. Over 8 eV ε₁ often grazes zero, so the plasmon can be many eV wide, and another zero could have counted. Its energy hasn't been tested against measurement."], "values": {"unscreened_plasma_energy_of_free_electrons_eV": 4.28, "least_unscreened_plasma_energy_over_polarisations_eV": 2.85, "polarisation_of_plasmon_and_onset": "along a", "lowest_plasmon_eV": 15.33, "interband_onset_eV": null, "reflectance_percent": {"450 nm": 55, "550 nm": 53, "633 nm": 58, "650 nm": 59}, "permittivity_at_633_nm": {"ε1": -3.3, "ε2": 22}, "interband_ε2": {"0.5 eV": 53, "0.75 eV": 38, "1 eV": 40, "1.25 eV": 34, "1.5 eV": 28, "2 eV": 21, "3 eV": 14, "5 eV": 7.9}, "plasmonic_quality_−ε1/ε2_at_633_nm": 0.15, "colour_CIELAB": {"L*": 78, "a*": 3, "b*": 0, "C*": 3}, "sunlight_absorbed_by_an_opaque_piece_percent": 40, "daylight_through_a_10_nm_film_percent": 23, "width_of_hyperbolic_range_eV": 0.0, "absorption_of_a_small_sphere_in_water_um2_per_um3": {"400 to 700 nm": 15, "700 to 1350 nm": 4.7}, "mean_interband_ε2_from_800_to_2500_nm": 37}, "structure": {"cell": {"a": 3.982, "b": 5.076, "c": 7.448}, "sites": [["Hf", "4i", 0, 0, 0.2978], ["Ni", "4g", 0, 0.2693, 0], ["Cu", "2b", 0, 0.5, 0.5]], "relaxed_in": "r²SCAN", "starting_structure": "a calculated one from the Alexandria database"}, "ground_state": {"method": "r²SCAN", "program": "dft", "energy_above_hull_meV_per_atom": 54, "magnetic_order": "none"}, "notes_on_the_results": {"notes": ["The free electrons' plasma energy is 4.28 eV (5.8 along a, 2.8 along b and 3.7 along c). The plasmon is given for light polarised along a, where the crystal conducts best. That polarisation's ε₁ first rises through zero at 2.18 eV, but with an ε₂ of 13 that is too damped to count as a plasmon. The lowest zero that is sharp, or has little loss, is the plasmon at 15.33 eV.", "Up to 8 eV, the mean ε₂ of the transitions between bands has a local peak of 11 at 4.3 eV. For light polarised along a, the ε₂ of the transitions between bands is already over 1 at 0.3 eV, the lowest energy that is looked at, so no onset is given. A clear window, in which it stays under 1 just above the plasmon, is looked for only where the plasmon lies under 5 eV.", "At 633 nm, depending on the polarisation, it reflects 56% along a, 62% along b and 57% along c, a contrast of 6 points.", "The absorption of a small sphere of it in water has no strong, clear peak between 0.5 and 5 eV, but rises to 66 μm² per μm³ by 5 eV. The sphere's plasmon needs ε₁ near −3.5 and a small ε₂.", "From 5.83 eV to 7.32 eV, ε₁ is negative for one polarisation and positive for another, and that is the widest of several such stretches. But to count as hyperbolic it has to be larger in size than ε₂ in both, and no such range is 0.05 eV wide. Within that stretch it comes nearest at 6.36 eV, where ε is 1.6 + 5.3i along a, −1.3 + 4.7i along b and −4.7 + 7.4i along c."]}, "run_times": {"this_property": ["r²SCAN single point with independent-particle optics (5 atoms, 864 k-points, 432-point k-mesh for the optics, 99 bands, k·p interpolation between the k-points): 80 s on 4 vCPUs (AMD EPYC)."]}}